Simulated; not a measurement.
{"formula": "Cs2TlSc3F12", "space_group": "R-3m", "property": "orbital make-up of the electronic states", "method": {"name": "r²SCAN, with Löwdin's projections of the states", "program": "our DFT code", "known_error": "In our tests on 61 crystals, our DFT code and VASP agreed within 0.05 eV on a centre and 1 point on a share nine times in ten, but another choice of orbitals often changes a share by 10 to 60% of itself, and typically moves a centre by 0.1 eV, or by 0.3 for an early metal's d and 0.7 for a metal's p."}, "notes": ["Our DFT code projects the states on free atoms' orbitals, made orthogonal by Löwdin's method, and our own script averages over energy, so counts and shares are approximate.", "A shell's centre is the mean energy of the middle 80% of its filled states, over all its element's atoms, and its marks are the means around their 10% and 90% points. Its count includes its share of the bonds, so a formally empty shell has one too.", "What a shell has below the lowest energy that is counted, as in the 2s bands of N, O and F, is left out, so its count can be short.", "Energies are from the valence-band top, and states are counted down to −12 eV, or −17 for Cs 5p and Tl 6s. A shell may have gaps between its marks, so its centre is a mean and needn't be a level. Weight in a distant band can pull a mark far out, and the centre too.", "The shares of the highest filled and the lowest empty state are means over any states that are degenerate with them. Those within 0.3 eV can differ, since a flatter band nearby can outweigh that state.", "The rest of the states lies in shells that aren't named, such as most elements' outer s, or in no orbital, as between the atoms. Most metals' empty p shells aren't projected on, so their neighbours' counts and shares take in part of that weight.", "The empty d shell of Cs isn't projected on, so the other atoms' shares take in part of that weight.", "The d shell of Sc is wide enough to take in part of the neighbours' states, so its weight in the filled states can be too high.", "These states are calculated without spin–orbit coupling, which would split Cs 5p and Tl 6p.", "The remaining notes are on the crystal's structure and ground state.", "The gap of a halide in r²SCAN is typically 25 to 35% too narrow, by our tests."], "structure": {"cell": {"a": 7.806, "c": 19.143}, "sites": [["Cs", "6c", 0, 0, 0.3808], ["Tl", "3a", 0, 0, 0], ["Sc", "9d", 0.5, 0, 0.5], ["F", "18h", 0.1253, 0.8747, 0.1549], ["F", "18h", 0.148, 0.852, 0.7316]], "relaxed_in": "r²SCAN", "starting_structure": "a calculated one from the Alexandria database"}, "values": {"filled_shells": {"Cs 5p": {"electrons_per_atom": 6.0, "centre_eV": -5.79, "lower_mark_eV": -5.9, "upper_mark_eV": -5.1}, "Tl 6s": {"electrons_per_atom": 1.9, "centre_eV": -1.48, "lower_mark_eV": -4.2, "upper_mark_eV": 0.0}, "Tl 6p": {"electrons_per_atom": 0.4, "centre_eV": -2.81, "lower_mark_eV": -4.7, "upper_mark_eV": -2.0}, "Sc 3d": {"electrons_per_atom": 1.0, "centre_eV": -3.7, "lower_mark_eV": -4.8, "upper_mark_eV": -2.2}, "F 2p": {"electrons_per_atom": 5.6, "centre_eV": -2.84, "lower_mark_eV": -4.4, "upper_mark_eV": -1.8}}, "shares_within_0.3_eV_of_the_valence_band_top_percent": {"Tl 6s": 52, "F 2p": 43, "Sc 3d": 1, "the rest": 3}, "shares_within_0.3_eV_of_the_conduction_band_bottom_percent": {"Sc 3d": 93, "F 2p": 5, "the rest": 2}, "shares_of_the_highest_filled_state_percent": {"Tl 6s": 52, "F 2p": 44, "the rest": 3}, "shares_of_the_lowest_empty_state_percent": {"Sc 3d": 96, "F 2p": 2, "the rest": 1}}, "ground_state": {"method": "r²SCAN", "program": "our DFT code", "energy_above_hull_meV_per_atom": 13, "magnetic_order": "none"}, "notes_on_the_results": {"notes": ["The highest energy at which Cs 5p holds most of the states is −5.66 eV, and the next band begins 0.60 eV above that."]}, "run_times": {"this_property": ["Our DFT code, r²SCAN single point with density of states (18 atoms, 4×4×4 k-mesh, 9×9×9 k-mesh for the density of states): 36 s on 16 vCPUs (Intel Xeon)."]}}